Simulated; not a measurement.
{"formula": "RuSe2", "space_group": "Pa-3", "property": "point defect", "of": {"defect": "Ru vacancy"}, "method": {"name": "r²SCAN supercell at one k-point, searched from several starting structures in PBEsol, corrected for its size, and set against HSE06's band edges", "program": "VASP 6.6.1, with our DFT code for the band edges and the permittivity, and pydefect 0.10.1 for the correction"}, "notes": ["This method has missed carriers that trap themselves on low-spin Co in its oxides, so it may miss one on Ru here, and a level near a band edge may in truth be deeper.", "Two or more of the vacancy's holes can bond the anions around it in many ways, and the search began from few of those. In our tests on cations' vacancies a wider one lowered some states by over 1 eV, and changed the stable charges of 25 of 38, mostly by adding a positive one low in the gap. So at the charges that hold that many holes the energy may be too high, and a stable charge or a level may be missing or wrong."], "caution": "Some of these results are doubtful; see the notes after them.", "structure": {"cell": {"a": 5.971}, "sites": [["Ru", "4a", 0, 0, 0], ["Se", "8c", 0.3803, 0.3803, 0.3803]], "relaxed_in": "r²SCAN", "starting_structure": "a measured one from the Crystallography Open Database"}, "values": {"host_band_gap_eV": 1.26, "stable_charges": [4, 0, -1, -2], "further_charges_may_be_stable": true, "transition_levels": [{"charges": "+4/0", "above_valence_band_eV": null, "below_conduction_band_eV": null}, {"charges": "0/-1", "above_valence_band_eV": null, "below_conduction_band_eV": null}, {"charges": "-1/-2", "above_valence_band_eV": null, "below_conduction_band_eV": null}], "formation_energy_with_fermi_level_at_valence_band_top_eV": {"+4": null, "0": null, "-1": null, "-2": 3.53}, "formation_energy_with_fermi_level_in_mid_gap_eV": null, "growth_for_these_energies": {"favours_the_defect": "most", "chemical_potentials_from_elements_at_0_K_eV": {"Ru": -1.57}, "in_equilibrium_with": ["elemental Se"]}, "opposite_growth": {"chemical_potentials_from_elements_at_0_K_eV": {"Ru": 0.0}, "in_equilibrium_with": ["elemental Ru"], "adds_to_formation_energy_eV": 1.57}, "unpaired_electrons": {"+4": 0, "0": 0, "-1": 1, "-2": 0}}, "ground_state": {"method": "r²SCAN", "program": "our DFT code", "energy_above_hull_meV_per_atom": 0, "magnetic_order": "none"}, "notes_on_the_results": {"notes": ["Charges from +4 to −2 were calculated, in a supercell of 48 atoms whose images lie 10.3 Å apart. There, at one mean-value k-point, away from Γ, VASP relaxed 23 defect structures with PBEsol, and then, with r²SCAN, the best at each charge that the defect held. A relaxation stops, often at its first step in the second functional, once it is predicted to gain under 4 meV more in the first or 8 meV in the second, and that gain is counted. One that runs out of steps may have up to 50 meV left. The size correction (after Kumagai and Oba) uses a static permittivity of 21.", "Aligned by the mean electrostatic potential, HSE06's valence-band top lies 0.56 eV below r²SCAN's, and its conduction-band bottom 0.21 eV above r²SCAN's, whose gap is 0.49 eV with the supercell's settings. Unless it is said below, a deep level stays put while those edges move, so its depth changes by that edge's shift.", "At a charge of +4 the hole has a wide orbital made of the band's own states, so that hole's energy is counted from the valence-band top, and moves with it from r²SCAN to HSE06. It isn't clear whether one of its orbitals shifts with a band edge from r²SCAN to HSE06, which leaves its donor level, its acceptor level, its formation energy and its level (−1/−2) unsettled.", "At a charge of 0, its 6 nearest Se (at first 2.49 Å away) move about 0.05 Å outwards. At a charge of −1, with one unpaired electron, its 6 nearest Se (at first 2.49 Å away) move by under 0.05 Å on average. At a charge of −2, its 6 nearest Se (at first 2.49 Å away) move by under 0.05 Å on average. At a charge of +4, its 6 nearest Se (at first 2.49 Å away) move about 0.1 Å outwards.", "At a charge of −1 the defect can capture a hole from the valence-band top, which frees 0.99 eV. Its luminescence isn't settled, since its level (0/−1) turns on whether one of its orbitals moves with a band edge, which is in doubt, so these numbers are only for information. The atoms then move, by 0.7 amu^½ Å in mass-weighted distance, and give 0.06 eV to phonons, so the emission peaks at 0.93 eV. They relax too little within the cell for the phonons' energy to be told from noise, but by a classical estimate the band is 0.13 eV wide at half its height at 300 K. As it came, that energy is 25 meV, for a Huang–Rhys factor of 2.5, which is only for information. The two states' parabolas cross 3.4 eV up, which is the classical barrier to capture without light. Any error in HSE06's gap passes into these energies.", "These numbers aren't settled, and are only for information. With the Fermi level at the valence-band top, the formation energy came out at 0.32 eV at a charge of +4, 0.66 eV at +3, 1.02 eV at +2, 1.17 eV at +1, 1.35 eV at 0 and 2.34 eV at −1. Counted from the valence-band top, the runs put the level (+4/0) at 0.26 eV, the level (0/−1) at 0.99 eV and the level (−1/−2) at 1.19 eV. In mid-gap the formation energy came out at 1.35 eV.", "The remaining notes are on the crystal's structure and ground state.", "At its size, the gap in r²SCAN is typically 20 to 40% too narrow, by our tests, and can be under half the real one."], "on_the_method": {"known_error": "This sort of defect wasn't checked systematically, but donors' levels deeper than 0.1 eV were 0.4 eV from measured ones on average, and anion vacancies' 0.6 eV; formation energies were 0.5 eV off for Schottky and Frenkel pairs, nearly all in halides, and a like calculation of neutral oxygen vacancies was 0.8 eV off."}}, "run_times": {"this_property": ["Our DFT code, r²SCAN single point (12 atoms, 54 k-points): 4 s on 4 vCPUs (AMD EPYC).", "Our DFT code, HSE06 single point (12 atoms, 5×5×5 k-mesh): 40 s on 16 vCPUs (Intel Xeon).", "Our DFT code, r²SCAN single point with band energies (12 atoms, 5×5×5 k-mesh, bands at 4 k-points): 4 s on 4 vCPUs (AMD EPYC).", "Our DFT code, r²SCAN DFPT Γ-point phonons, permittivity and Born charges with their ground state (12 atoms, 108 k-points, further k-points of its own for the field's response): 57 s on 16 vCPUs (AMD EPYC).", "pydefect, finite-size charge corrections, 26 runs: 1 to 3 s each on 4 vCPUs, summing to 41 s.", "Its runs, timed or not, include those on the perfect crystal, and any on an element, but not those behind its hull of competing phases."]}}